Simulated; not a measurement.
{"formula": "C16H12I2N4", "space_group": "P2_1/c", "property": "relaxed structure and formation energy", "method": {"name": "r²SCAN+rVV10", "program": "dft", "known_error": "On molecular and organic crystals with hydrogen in our tests, none with a Hubbard U, it put 14 formation energies 0.1 eV per atom below their measured enthalpies, and made volumes 5% too small, on average. Its competing phases and elements may have used any of our builds. Put on one zero, their energies agreed within 0.13 meV per atom in nine of ten, but about one magnetic run in fifty ended in another state."}, "notes": ["The values with spin–orbit coupling rest on a further run, with no atom moved. All the others leave it out.", "The hull is built from a list of measured and predicted phases of these elements, in the same method. Most of those were relaxed by a learned potential and then loosely by DFT, which in a few left the potential's cell as it was.", "The formation energy leaves out zero-point energy, which matters with so much hydrogen.", "The cohesive energy is relative to free atoms, and not to free molecules.", "An organic compound can lie far above the hull and still keep, since its bonds change only over high barriers.", "The groups are judged by their atoms' distances, and leave out bonds to metals.", "A label such as C1 counts that element's sites, in the structure's order.", "The formation energy is relative to graphite, H₂ molecules, N₂ molecules and solid I₂.", "Our list of phases has no other structure of this formula, so none was compared."], "caution": "Some of these results are doubtful; see the notes after them.", "values": {"formation_energy_eV_per_atom": 0.111, "energy_above_hull_meV_per_atom": 347, "cohesive_energy_eV_per_atom": 4.99, "band_gap_eV": 1.47, "gap_is_direct": false, "least_direct_gap_eV": 1.49, "density_g_per_cm3": 2.16, "volume_Å3_per_atom": 11.62, "magnetic_order": "none", "formation_energy_with_spin_orbit_eV_per_atom": 0.112, "band_gap_with_spin_orbit_eV": 1.42, "least_direct_gap_with_spin_orbit_eV": 1.45, "covalent_groups_of_non_metals_per_formula_unit": {"C6H4I2": 1, "C10H8N4": 1}, "dimensions_of_bonding": 0, "is_polar": false, "nearest_neighbours_Å": {"C–H": 1.08, "N–N": 1.26, "C–N": 1.33, "C–C": 1.38, "C–I": 2.11}, "neighbours": {"C1, C3, C5 and C8": "1 H at 1.08 to 1.09 Å and 2 C at 1.38 to 1.40 Å (C–C–C 118 to 120°)", "C2": "2 C at 1.39 Å (120° apart) and 1 I at 2.11 Å", "C4 and C6": "1 H at 1.09 Å, 1 N at 1.33 to 1.34 Å and 1 C at 1.38 to 1.39 Å (N–C–C 123°)", "C7": "2 C at 1.39 and 1.40 Å and 1 N at 1.41 Å", "H1, H2, H3, H4, H5 and H6": "1 C at 1.08 to 1.09 Å", "N1": "2 C at 1.33 and 1.34 Å (118° apart)", "N2": "1 N at 1.26 Å and 1 C at 1.41 Å (N–N–C 114°)", "I": "1 C at 2.11 Å"}, "lowest_mixture_of_other_formulas": [{"formula": "C", "share_of_atoms": 0.456}, {"formula": "NH4I", "space_group": "P4/nmm", "share_of_atoms": 0.353, "formation_energy_eV_per_atom": -0.499, "structure_is_from": "the Materials Project"}, {"formula": "NH3", "space_group": "P2_13", "share_of_atoms": 0.118, "formation_energy_eV_per_atom": -0.365, "structure_is_from": "the Materials Project"}, {"formula": "C3H6N6", "space_group": "P2_1/c", "share_of_atoms": 0.073, "formation_energy_eV_per_atom": -0.23}], "energy_above_that_mixture_meV_per_atom": 347}, "structure": {"cell": {"a": 10.03, "b": 9.406, "c": 8.608, "beta": 103.38}, "sites": [["C", "4e", 0.0084, 0.1143, 0.1043], ["C", "4e", 0.0693, 0.0045, 0.8781], ["C", "4e", 0.0778, 0.1192, 0.982], ["C", "4e", 0.2615, 0.5955, 0.8163], ["C", "4e", 0.3162, 0.6184, 0.6846], ["C", "4e", 0.3814, 0.1122, 0.3782], ["C", "4e", 0.4083, 0.519, 0.6503], ["C", "4e", 0.4412, 0.0998, 0.2491], ["H", "4e", 0.0173, 0.2032, 0.1862], ["H", "4e", 0.1383, 0.2125, 0.9699], ["H", "4e", 0.1891, 0.6707, 0.8464], ["H", "4e", 0.2884, 0.7111, 0.6094], ["H", "4e", 0.4062, 0.2023, 0.4588], ["H", "4e", 0.5132, 0.178, 0.2262], ["N", "4e", 0.2935, 0.0168, 0.4125], ["N", "4e", 0.465, 0.5497, 0.5187], ["I", "4e", 0.173, 0.0113, 0.6912]], "relaxed_in": "r²SCAN+rVV10", "before_relaxation": {"source": "a measured one from the Crystallography Open Database", "space_group": "P2_1/c", "cell": {"a": 10.05, "b": 9.71, "c": 9, "beta": 100.22}, "sites": [["C", "4e", 0.0077, 0.1119, 0.0974], ["C", "4e", 0.066, 0.0039, 0.8791], ["C", "4e", 0.0744, 0.1163, 0.9756], ["C", "4e", 0.2668, 0.5899, 0.8163], ["C", "4e", 0.3217, 0.6131, 0.6894], ["C", "4e", 0.377, 0.1112, 0.3684], ["C", "4e", 0.4102, 0.5154, 0.6494], ["C", "4e", 0.4375, 0.1018, 0.2422], ["H", "4e", 0.0123, 0.1864, 0.163], ["H", "4e", 0.1242, 0.1936, 0.9586], ["H", "4e", 0.2073, 0.6554, 0.8419], ["H", "4e", 0.3002, 0.6921, 0.6316], ["H", "4e", 0.3969, 0.1871, 0.4315], ["H", "4e", 0.4946, 0.171, 0.2192], ["N", "4e", 0.2925, 0.0179, 0.4039], ["N", "4e", 0.4683, 0.5457, 0.518], ["I", "4e", 0.1666, 0.0122, 0.6914]]}}, "measured": ["Measured at an unlisted temperature: a = 10.050 Å, b = 9.710 Å, c = 9.000 Å and β = 100.22° (Ravat et al., Crystal Growth & Design, 2015; COD 4513109). The relaxed volume is 8.6% smaller. In the measured cell, the relaxed fractional coordinates put every atom but H within 0.10 Å of its measured place, and every H within 0.29 Å. A measured place of H is often rough, above all where it was found with X-rays, which hardly see H and put it too near the atom that it is bonded to. One N atom's nearest N in the measured crystal lies at 1.17 Å, and in the relaxed one those two lie 1.26 Å apart. Either the calculation or the measurement may be at fault, since published coordinates are often much less sure than the cell."], "notes_on_the_results": {"notes": ["DFT reaches this structure both by itself and after a learned potential has taken the relaxation's first steps. No distortion of lower symmetry was looked for, except any that an order of spins or orbitals brings, so the crystal may be unstable against one.", "Its volume ends 9% smaller than in the measured structure from which it began. The calculation leaves out thermal and zero-point expansion.", "The strongest bonds, judged by their lengths, form separate C₁₀H₈N₄ and C₆H₄I₂ groups, and the shortest contact between those is H–H at 2.35 Å. Between atoms other than H it is N–I at 2.93 Å.", "No moments survive from a start with parallel spins.", "The band gap is indirect, from a point near k = (0.39, 0, −0.5) to a point near k = (0.07, 0, −0.19). At their nearest, the two edges' k-points lie 0.27 Å⁻¹ apart. The least direct gap lies at a point near k = (0.38, 0, −0.47). Here k is in the reciprocal axes of the conventional cell.", "In our tests on crystals of molecules, so narrow a gap in r²SCAN+rVV10 was typically 25 to 40% narrower than HSE06's, which may itself be too narrow."]}, "run_times": {"relaxation_and_ground_state": ["The learned potential PET-MAD, first guess at the structure, which DFT may not use (68 atoms): 1.8 min on 4 vCPUs (AMD EPYC).", "r²SCAN+rVV10 single point, 3 runs (68 atoms): from 12 s (12 k-points, spin-polarised) to 25 s (16 k-points, spin-polarised) on 16 vCPUs, summing to 52 s.", "r²SCAN+rVV10 relaxation, 5 runs (68 atoms): from 9 s (12 k-points, 2 steps) to 50 s (16 k-points, 18 steps) on 16 vCPUs (AMD EPYC), summing to 1.9 min.", "r²SCAN+rVV10 single point with band energies, 3 runs (68 atoms, 12 k-points): from 14 s (bands at 20 k-points) to 35 s (bands at 61 k-points) on 16 vCPUs, summing to 67 s.", "r²SCAN+rVV10+SOC single point with band energies (68 atoms, 12 k-points, bands at 17 k-points): 30 s on 16 vCPUs (AMD EPYC).", "Together these used 77 vCPU-minutes."]}}